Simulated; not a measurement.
{"formula": "Y2FeSn4", "space_group": "Amm2", "property": "relaxed structure and formation energy", "method": {"name": "r²SCAN", "program": "dft", "known_error": "On magnetic metals in our tests, it missed measured formation enthalpies by 0.08 eV per atom and volumes by 2% on average. Its competing phases and elements may have used any of our builds. Put on one zero, their energies agreed within 0.13 meV per atom in nine of ten, but about one magnetic run in fifty ended in another state."}, "notes": ["The values with spin–orbit coupling rest on a further run, with no atom moved and the spins started along c. All the others leave it out.", "The hull is built from a list of measured and predicted phases of these elements, in the same method. Most of those were relaxed by a learned potential and then loosely by DFT, which in a few left the potential's cell as it was.", "In our tests the cohesive energies of 22 transition metals missed by 0.4 eV per atom on average, and a compound carries its elements' errors in proportion.", "The states at the Fermi level are averaged over about 0.1 eV.", "A label such as Y1 counts that element's sites, in the structure's order.", "The formation energy is relative to hcp Y (ferromagnetic in r²SCAN, unlike the real metal; the moments lower that metal by about 40 meV per Y atom), ferromagnetic bcc Fe and grey Sn.", "Our list of phases has no other structure of this formula, so none was compared.", "r²SCAN puts the magnetic metals Cr, Fe and Co too low in energy beside many of their compounds, so one that has been made can seem unstable, most of all where that element is among its competing phases. In our tests, the formation energies of CoSb, Co₂P, Zr₂Co, HfCo₂, FeGe, FeSi and Cr₃Si lay about 0.1 to 0.2 eV per atom above measured ones, but those of Pt's alloys with Cr or Fe (CrPt₃, FePt, FePt₃ and Fe₃Pt) lay about as far below. r²SCAN puts grey tin, the reference for Sn, about 0.1 eV per atom too far below white tin, the metal (against the real difference in Mehl et al., arXiv:2010.07168). So a metal's formation energy can be about 0.1 eV too high for each Sn atom, as our fit to measured intermetallics also finds, with a wide scatter. That changes its energy above the hull only where elemental Sn is a competing phase.", "r²SCAN can give a metal moments that are too large, or that the real one lacks, and can choose the wrong order."], "caution": "Some of these results are doubtful; see the notes after them.", "structure": {"cell": {"a": 4.497, "b": 4.501, "c": 16.914}, "sites": [["Y", "2a", 0, 0, 0], ["Y", "2b", 0.5, 0, 0.2088], ["Fe", "2a", 0, 0, 0.7973], ["Sn", "2a", 0, 0, 0.3649], ["Sn", "2a", 0, 0, 0.6499], ["Sn", "2b", 0.5, 0, 0.5358], ["Sn", "2b", 0.5, 0, 0.8623]], "relaxed_in": "r²SCAN", "before_relaxation": {"source": "a guess, made by putting other elements into a known structure and scaling its cell", "space_group": "Amm2", "cell": {"a": 4.488, "b": 4.511, "c": 16.608}, "sites": [["Y", "2a", 0, 0, 0], ["Y", "2b", 0.5, 0, 0.2069], ["Fe", "2a", 0, 0, 0.8023], ["Sn", "2a", 0, 0, 0.3602], ["Sn", "2a", 0, 0, 0.6552], ["Sn", "2b", 0.5, 0, 0.5436], ["Sn", "2b", 0.5, 0, 0.8571]]}}, "values": {"formation_energy_eV_per_atom": -0.432, "energy_above_hull_meV_per_atom": 116, "cohesive_energy_eV_per_atom": 4.14, "band_gap_eV": 0.0, "states_at_fermi_level_per_eV_per_atom": 0.43, "unenhanced_sommerfeld_coefficient_mJ_per_K2_per_mol_of_atoms": 1.02, "density_g_per_cm3": 6.87, "volume_Å3_per_atom": 24.45, "magnetic_order": "antiferromagnetic", "kind_of_order_is_decided_in_this_method": true, "net_moment_μB_per_formula_unit": 0.0, "formation_energy_with_spin_orbit_eV_per_atom": -0.433, "band_gap_with_spin_orbit_eV": 0.0, "states_at_fermi_level_with_spin_orbit_per_eV_per_atom": 0.43, "dimensions_of_bonding": 3, "is_polar": true, "nearest_neighbours_Å": {"Fe–Sn": 2.49, "Sn–Sn": 2.96, "Y–Sn": 3.21}, "neighbours": {"Y1": "10 Sn (2 at 3.21, 6 at 3.24 and 2 at 3.39 Å)", "Y2": "10 Sn at 3.33 to 3.69 Å and 4 Fe at 3.52 Å", "Fe": "5 Sn (1 at 2.49, 2 at 2.50 and 2 at 2.52 Å) and 5 Y (1 at 3.43 and 4 at 3.52 Å)", "Sn1": "2 Fe at 2.52 Å (126° apart), 6 Sn (4 at 3.18 and 2 at 3.66 Å) and 4 Y (2 at 3.21 and 2 at 3.47 Å)", "Sn2": "1 Fe at 2.49 Å, 2 Sn at 2.96 Å and 6 Y (4 at 3.33 and 2 at 3.39 Å)", "Sn3": "6 Sn (2 at 2.96, 2 at 3.66 and 2 at 3.70 Å) and 6 Y (4 at 3.24 and 2 at 3.69 Å)", "Sn4": "2 Fe at 2.50 Å (128° apart), 4 Sn at 3.18 Å and 4 Y (2 at 3.24 and 2 at 3.44 Å)"}, "lowest_mixture_of_other_formulas": [{"formula": "YSn2", "space_group": "Cmcm", "share_of_atoms": 0.857, "formation_energy_eV_per_atom": -0.639, "structure_is_from": "the Materials Project"}, {"formula": "Fe", "share_of_atoms": 0.143}], "energy_above_that_mixture_meV_per_atom": 116}, "notes_on_the_results": {"notes": ["DFT reaches this structure both by itself and after a learned potential has taken the relaxation's first steps. No distortion of lower symmetry was looked for, except any that an order of spins or orbitals brings, so the crystal may be unstable against one.", "In its magnetic order, a distortion shifts atoms by up to 0.03 Å, which is averaged out in the structure that is given."]}, "run_times": {"relaxation_and_ground_state": ["The learned potential PET-OMat, first guess at the structure, which DFT may not use (7 atoms): 12 s on 4 vCPUs (AMD EPYC).", "r²SCAN single point, 8 runs (7 atoms): from 15 s (280 k-points, light settings) to 31 s (280 k-points, spin-polarised, light settings) on 4 vCPUs (AMD EPYC), summing to 3.2 min.", "r²SCAN single point, 12 runs (spin-polarised): from 15 s (14 atoms, 135 k-points, light settings) to 75 s (14 atoms, 288 k-points) on 16 vCPUs, summing to 6.1 min.", "r²SCAN relaxation, 4 runs (spin-polarised): from 7 s (7 atoms, 120 k-points, 4 steps) to 48 s (14 atoms, 108 k-points, 7 steps) on 16 vCPUs (AMD EPYC), summing to 96 s.", "r²SCAN single point with band energies (14 atoms, 288 k-points, bands at 222 k-points, spin-polarised): 84 s on 16 vCPUs (AMD EPYC).", "r²SCAN single point with density of states (14 atoms, 70 k-points, 560-point k-mesh for the density of states, spin-polarised): 33 s on 16 vCPUs (AMD EPYC).", "r²SCAN+SOC single point with density of states (14 atoms, 70 k-points, 560-point k-mesh for the density of states): 2.2 min on 16 vCPUs (AMD EPYC).", "Together these used 3.4 vCPU-hours."]}}